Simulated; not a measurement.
{"formula": "Na4HgP2", "space_group": "R-3m", "property": "point defect", "of": {"defect": "Hg on Na's site", "site": ["Na", "6c", 0, 0, 0.4019]}, "method": {"name": "r²SCAN+rVV10 supercell at one k-point, searched from several starting structures in PBEsol, corrected for its size, and set against HSE06's band edges", "program": "VASP 6.6.1, with our DFT code for the band edges and the permittivity, and pydefect 0.10.1 for the correction"}, "notes": ["Charges from +1 to −1 were calculated, in a supercell of 56 atoms whose images lie 9.9 Å apart. There, at one mean-value k-point, away from Γ, VASP relaxed 13 defect structures with PBEsol, and then, with r²SCAN+rVV10, the best at each charge that the defect held. A relaxation stops, often at its first step in the second functional, once it is predicted to gain under 4 meV more in the first or 8 meV in the second, and that gain is counted. One that runs out of steps may have up to 50 meV left. The size correction (after Kumagai and Oba) uses a static permittivity of 6.9 to 11.9 by axis. Of two sites it is on the one that is lowest at a charge of +1, by 0.18 eV in PBEsol. Its other charges were started only there, and on another site its levels may differ.", "Only the nearest neighbours are listed, so longer bonds may be left out.", "The remaining notes are on the crystal's structure and ground state.", "Without spin–orbit coupling, a narrow gap in r²SCAN+rVV10 of a compound of Sb, Te, Hg or Tl can be too wide as well as too narrow."], "caution": "Some of these results are doubtful; see the notes after them.", "structure": {"cell": {"a": 4.949, "c": 25.442}, "sites": [["Na", "6c", 0, 0, 0.2066], ["Na", "6c", 0, 0, 0.4019], ["Hg", "3a", 0, 0, 0], ["P", "6c", 0, 0, 0.0937]], "relaxed_in": "r²SCAN+rVV10", "starting_structure": "a measured one from the Crystallography Open Database"}, "values": {"host_band_gap_eV": 1.58, "stable_charges": null, "transition_levels": [{"charges": "+1/0", "above_valence_band_eV": null, "below_conduction_band_eV": null}, {"charges": "0/-1", "above_valence_band_eV": null, "below_conduction_band_eV": null}], "formation_energy_with_fermi_level_at_valence_band_top_eV": {"+1": 0.35, "0": null, "-1": 2.03}, "formation_energy_with_fermi_level_in_mid_gap_eV": null, "growth_for_these_energies": {"favours_the_defect": "most", "chemical_potentials_from_elements_at_0_K_eV": {"Hg": -0.16, "Na": -0.48}, "in_equilibrium_with": ["solid NaHg₂ from the Materials Project", "solid Na₅P₄ (structure by analogy)"]}, "opposite_growth": {"chemical_potentials_from_elements_at_0_K_eV": {"Hg": -0.26, "Na": -0.41}, "in_equilibrium_with": ["solid Na₅P₄ (structure by analogy)", "solid Na₃P from the Materials Project"], "adds_to_formation_energy_eV": 0.17}, "unpaired_electrons": {"+1": 0, "0": 1, "-1": 0}}, "ground_state": {"method": "r²SCAN+rVV10", "program": "our DFT code", "energy_above_hull_meV_per_atom": 0, "magnetic_order": "none"}, "notes_on_the_results": {"notes": ["Aligned by the mean electrostatic potential, HSE06's valence-band top lies 0.25 eV below r²SCAN+rVV10's, and its conduction-band bottom 0.16 eV above r²SCAN+rVV10's, whose gap is 1.17 eV with the supercell's settings. These values leave out spin–orbit coupling, which narrows the ground state's gap by 0.06 eV. Unless it is said below, a deep level stays put while those edges move, so its depth changes by that edge's shift.", "The charges' crossing (+1/−1) lies 0.84 eV above the valence-band top.", "At a charge of +1, it has 3 P at 2.68 Å and 3 Na at 3.11 to 3.14 Å, where Na had 3 P at 2.93 Å, 3 Na at 3.22 Å and 3 Hg at 3.35 Å (of which 3 Hg are now 3.59 to 3.64 Å away), and lies 0.6 Å off the site. At a charge of −1, it has 3 Hg at 3.06 Å, 3 P at 3.45 to 3.48 Å and 7 Na at 3.50 to 3.78 Å, where Na had 3 P at 2.93 Å, 3 Na at 3.22 Å and 3 Hg at 3.35 Å, and lies 1.1 Å off the site. At a charge of 0 the defect has the localised electron. 33% of its orbital is on one Hg, with 30% in all on three P nearby. The Hg's 3 bonds to P, of 2.68 Å, lengthen by 0.14 Å. The Hg moves 0.42 Å relative to those neighbours.", "The following capture's numbers are only for information, and aren't settled, since the energy of one of its two charges isn't. At a charge of 0 the defect can capture a hole from the valence-band top, which frees 0.70 eV. The atoms then move, by 6.2 amu^½ Å in mass-weighted distance, and give 0.41 eV to phonons, so the emission peaks at 0.29 eV. Of that relaxation, 0.12 eV is the correction for the cell's size, mostly for the ions' polarisation beyond it. The motion and its forces are only those within the cell. By the forces that set off that motion, the phonons' mean energy is 19 meV, and so the Huang–Rhys factor is 22. That makes the band 0.21 eV wide at half its height in the cold, and 0.35 eV at 300 K. The two states' parabolas cross 0.05 eV up, which is the classical barrier to capture without light. Any error in HSE06's gap passes into these energies.", "At a charge of 0 the electron is loosely trapped. In our tests such ones came out up to 1.1 eV deeper than in HSE06, so that charge's energy and levels aren't settled. That charge may be the lowest in mid-gap, so the energy there isn't settled.", "These numbers aren't settled, and are only for information. The charges that came out stable are +1, 0 and −1. With the Fermi level at the valence-band top, the formation energy came out at 1.05 eV at a charge of 0. A localised carrier's energy is from an orbital of the distorted cell without it, and moves with its band edge from r²SCAN to HSE06. Counted from the valence-band top, the runs put the level (+1/0) at 0.70 eV and the level (0/−1) at 0.98 eV. In mid-gap the formation energy came out at 1.05 eV."], "on_the_method": {"known_error": "This sort of defect wasn't checked systematically, but donors' levels deeper than 0.1 eV were 0.4 eV from measured ones on average, and anion vacancies' 0.6 eV; formation energies were 0.5 eV off for Schottky and Frenkel pairs, nearly all in halides, and a like calculation of neutral oxygen vacancies was 0.8 eV off."}}, "run_times": {"this_property": ["Our DFT code, r²SCAN single point, 2 runs (7 atoms): 5 s (50 k-points) and 8 s (256 k-points) on 4 vCPUs (AMD EPYC).", "Our DFT code, r²SCAN single point with band energies, 4 runs (7 atoms, 50 k-points): from 6 s (bands at 19 k-points) to 8 s (bands at 56 k-points) on 4 vCPUs (AMD EPYC), summing to 28 s.", "Our DFT code, HSE06 single point with band energies (7 atoms, 108 k-points, bands at 3 k-points): 36 s on 16 vCPUs (Intel Xeon).", "Our DFT code, r²SCAN single point with band energies (7 atoms, 108 k-points, bands at 4 k-points): 7 s on 4 vCPUs (Intel Xeon).", "Our DFT code, r²SCAN DFPT Γ-point phonons, permittivity and Born charges with their ground state (7 atoms, 108 k-points, further k-points of its own for the field's response): 50 s on 16 vCPUs (Intel Xeon).", "pydefect, finite-size charge corrections, 18 runs: 1 to 5 s each on 4 vCPUs (AMD EPYC), summing to 45 s.", "Its runs, timed or not, include those on the perfect crystal, and any on an element, but not those behind its hull of competing phases."]}}